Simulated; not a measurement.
{"formula": "Ba4SrLa3Te8", "space_group": "R-3m", "property": "optical response and colour of a metal", "method": {"name": "r²SCAN+rVV10", "program": "dft", "known_error": "In our tests on 21 metals, its reflectance near 633 nm missed the measured one by 4 percentage points in the median, but by 19 to 28 in copper, TiN and AuAl₂, and in an earlier test by 38 in VN."}, "notes": ["The spectrum is that of independent particles, without local fields or spin–orbit coupling. The free electrons' damping isn't calculated, but taken as 0.1 eV. The transitions between bands are smeared by 0.1 eV, and their lifetimes, which would smooth peaks and dips, are left out.", "A reflectance is a flat surface's at normal incidence, and the colour is that of its mirror reflection in daylight. They and ε are means over polarisations. The film is free-standing and has that mean ε, and the sunlight is AM1.5G. The sphere is far smaller than the wavelength, and a value for a range is a mean over photon energy. The dip is the lowest clear local minimum from 390 to 750 nm, and its place is only rough.", "r²SCAN+rVV10 misplaces the f levels of La, so the transitions from or to them are unreliable.", "The lowest plasmon is taken as the first energy at which ε₁ rises through zero with an ε₂ under 2, or under 5 if that zero is sharp. The strongest peak of energy loss can lie far higher."], "values": {"unscreened_plasma_energy_of_free_electrons_eV": 3.15, "polarisation_of_plasmon_and_onset": "none, as they are those of the mean ε", "lowest_plasmon_eV": 1.23, "interband_onset_eV": null, "width_of_clear_window_above_plasmon_eV": 0.0, "reflectance_percent": {"450 nm": 22, "550 nm": 14, "633 nm": 10, "650 nm": 9}, "permittivity_at_633_nm": {"ε1": 3.4, "ε2": 0.9}, "dip_in_reflectance": {"wavelength_nm": 720, "reflectance_percent": 8}, "interband_ε2": {"0.5 eV": 4.1, "0.75 eV": 1.3, "1 eV": 0.71, "1.25 eV": 1.5, "1.5 eV": 1.5, "2 eV": 0.72, "3 eV": 2.8, "5 eV": 7.1}, "colour_CIELAB": {"L*": 44, "a*": 0, "b*": -17, "C*": 17}, "sunlight_absorbed_by_an_opaque_piece_percent": 72, "daylight_through_a_10_nm_film_percent": 90, "width_of_hyperbolic_range_eV": 0.0, "absorption_of_a_small_sphere_in_water_um2_per_um3": {"400 to 700 nm": 3.1, "700 to 1350 nm": 20}, "mean_interband_ε2_from_800_to_2500_nm": 1.5}, "structure": {"cell": {"a": 9.461, "c": 23.601}, "sites": [["Ba", "3a", 0, 0, 0], ["Ba", "9e", 0.5, 0, 0], ["Sr", "3b", 0, 0, 0.5], ["La", "9d", 0.5, 0, 0.5], ["Te", "6c", 0, 0, 0.2434], ["Te", "18h", 0.1651, 0.8349, 0.0896]], "relaxed_in": "r²SCAN+rVV10", "starting_structure": "a calculated one from the Alexandria database"}, "ground_state": {"method": "r²SCAN+rVV10", "program": "dft", "energy_above_hull_meV_per_atom": 28, "magnetic_order": "none"}, "notes_on_the_results": {"notes": ["The free electrons' plasma energy is 3.15 eV (3.1 across c and 3.2 along c). With the transitions between bands, the lowest plasmon lies at 1.23 eV, where the mean ε₁ rises through zero and ε₂, with the free electrons' part, is 1.9. By axis, the lowest plasmons are: none under 8 eV (a zero at 1.21 eV is too damped) across c and 1.29 eV along c.", "Up to 8 eV, the mean ε₂ of the transitions between bands has local peaks of 1.7 at 1.4 eV and 8.7 at 5.4 eV. It is already over 1 at 0.3 eV, the lowest energy that is looked at, so no onset is given. But it falls under 1 higher up. Counting only energies below 5 eV, it stays there longest from 1.79 eV, and that stretch ends at 2.76 eV. It is over 1 at the plasmon, so no clear window, in which it would stay under 1, opens there.", "Between 0.5 and 5 eV, a small sphere of it in water absorbs with its most prominent peak at 1.02 eV, where its cross-section for each volume is 66 μm² per μm³ and ε is −3.7 + 1.6i for the polarisation that absorbs most. The sphere's plasmon needs ε₁ near −3.5 and a small ε₂.", "From 6.12 eV to 6.46 eV, ε₁ is negative for one polarisation and positive for another, and that is the widest of several such stretches. But to count as hyperbolic it has to be larger in size than ε₂ in both, and no such range is 0.05 eV wide. Within that stretch it comes nearest at 6.39 eV, where ε is −0.26 + 6.2i across c and 0.31 + 7.5i along c."]}, "run_times": {"this_property": ["r²SCAN+rVV10 single point with independent-particle optics (16 atoms, 5×5×5 k-mesh, 328 bands, k·p interpolation between the k-points): 2.4 min on 16 vCPUs (Intel Xeon)."]}}